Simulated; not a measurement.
{"formula": "YTi2Ir3", "space_group": "P4/mmm", "property": "optical response and colour of a metal", "method": {"name": "r²SCAN", "program": "dft", "known_error": "In our tests on 21 metals, its reflectance near 633 nm missed the measured one by 4 percentage points in the median, but by 19 to 28 in copper, TiN and AuAl₂, and in an earlier test by 38 in VN."}, "notes": ["The spectrum is that of independent particles, without local fields or spin–orbit coupling. The free electrons' damping isn't calculated, but taken as 0.1 eV. The transitions between bands are smeared by 0.1 eV, and their lifetimes, which would smooth peaks and dips, are left out.", "A reflectance is a flat surface's at normal incidence, and the colour is that of its mirror reflection in daylight. They and ε are means over polarisations. The film is free-standing and has that mean ε, and the sunlight is AM1.5G. The sphere is far smaller than the wavelength, and a value for a range is a mean over photon energy. The dip is the lowest clear local minimum from 390 to 750 nm, and its place is only rough.", "The lowest plasmon is taken as the first energy at which ε₁ rises through zero with an ε₂ under 2, or under 5 if that zero is sharp. The strongest peak of energy loss can lie far higher. Over 8 eV ε₁ often grazes zero, so the plasmon can be many eV wide, and another zero could have counted. Its energy hasn't been tested against measurement."], "values": {"unscreened_plasma_energy_of_free_electrons_eV": 2.52, "least_unscreened_plasma_energy_over_polarisations_eV": 1.92, "polarisation_of_plasmon_and_onset": "across c", "lowest_plasmon_eV": 12.82, "interband_onset_eV": null, "reflectance_percent": {"450 nm": 49, "550 nm": 55, "633 nm": 58, "650 nm": 58}, "permittivity_at_633_nm": {"ε1": 6.7, "ε2": 32}, "dip_in_reflectance": {"wavelength_nm": 440, "reflectance_percent": 48}, "interband_ε2": {"0.5 eV": 53, "0.75 eV": 44, "1 eV": 34, "1.25 eV": 25, "1.5 eV": 29, "2 eV": 31, "3 eV": 22, "5 eV": 13}, "colour_CIELAB": {"L*": 79, "a*": 0, "b*": 6, "C*": 6}, "sunlight_absorbed_by_an_opaque_piece_percent": 44, "daylight_through_a_10_nm_film_percent": 17, "width_of_hyperbolic_range_eV": 0.0, "absorption_of_a_small_sphere_in_water_um2_per_um3": {"400 to 700 nm": 9.7, "700 to 1350 nm": 3.3}, "mean_interband_ε2_from_800_to_2500_nm": 35}, "structure": {"cell": {"a": 3.061, "c": 10.565}, "sites": [["Y", "1a", 0, 0, 0], ["Ti", "2g", 0, 0, 0.3429], ["Ir", "1d", 0.5, 0.5, 0.5], ["Ir", "2h", 0.5, 0.5, 0.2085]], "relaxed_in": "r²SCAN", "starting_structure": "a calculated one from the Alexandria database"}, "ground_state": {"method": "r²SCAN", "program": "dft", "energy_above_hull_meV_per_atom": 33, "magnetic_order": "none"}, "notes_on_the_results": {"notes": ["The free electrons' plasma energy is 2.52 eV (2.8 across c and 1.9 along c). The plasmon is given for light polarised across c, where the crystal conducts best. That polarisation's ε₁ first rises through zero at 0.30 eV, but with an ε₂ of 78 that is too damped to count as a plasmon. The lowest zero that is sharp, or has little loss, is the plasmon at 12.82 eV.", "Up to 8 eV, the mean ε₂ of the transitions between bands has local peaks of 56 at 0.4 eV, 35 at 1.7 eV and 24 at 3.2 eV. For light polarised across c, the ε₂ of the transitions between bands is already over 1 at 0.3 eV, the lowest energy that is looked at, so no onset is given. A clear window, in which it stays under 1 just above the plasmon, is looked for only where the plasmon lies under 5 eV.", "At 633 nm, depending on the polarisation, it reflects 60% across c and 55% along c, a contrast of 5 points.", "The absorption of a small sphere of it in water has no strong, clear peak between 0.5 and 5 eV, but rises to 41 μm² per μm³ by 5 eV. The sphere's plasmon needs ε₁ near −3.5 and a small ε₂.", "From 3.23 eV to 4.16 eV, ε₁ is negative for one polarisation and positive for another. But to count as hyperbolic it has to be larger in size than ε₂ in both, and no such range is 0.05 eV wide. Within that stretch it comes nearest at 3.96 eV, where ε is −2.3 + 17i across c and 3.2 + 20i along c."]}, "run_times": {"this_property": ["r²SCAN single point with independent-particle optics (6 atoms, 588 k-points, 147-point k-mesh for the optics, 106 bands, k·p interpolation between the k-points): 68 s on 4 vCPUs (AMD EPYC)."]}}